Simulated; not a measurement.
{"material": "amorphous Al₂Si₂O₇ on Ge", "family": "amorphous insulators on silicon, germanium and other cubic channels", "design": {"channel": "Ge", "host": "Al", "guest": "Si", "share": 0.5, "nitrogen": 0}, "what": "one periodic stack of amorphous Al₂Si₂O₇ and Ge(001), with two interfaces", "formula": "Al26Ge88O107Si26", "method": "A stack is periodic, with two abrupt interfaces on Ge(001), and has no native oxide, interlayer, hydrogen or fixed charge. The insulator has just enough extra anions to take the electrons of the faces' cut bonds. The insulator was melted and quenched between the faces by the learned potential PET-MAD, with every mass set to 25 u, under restraints that keep the channel whole, its back bonds free of anions, the anions apart and the film unpolarised. Then r²SCAN relaxed it for up to about eight steps at one k-point, with the channel's inner planes held, and lined up the two sides by the potentials at their atoms. The insulator's edges are medians over 6 cells of the glass alone, which PET-MAD quenched and r²SCAN relaxed. They are from PBE0 with 1/ε∞ of exact exchange, in one snapshot of PET-MAD's zero-point and 300 K vibrations. The channel's edges are HSE06's at r²SCAN's lattice, with the valence edge raised as spin–orbit coupling raises r²SCAN's. The code is our DFT code, but for the channel's lattice and spin–orbit shift and the glass's ε∞, which are VASP's.", "check_against_measurements": {"summary": "This method failed its check, against internal photoemission from one group on 12 channels and photoemission from seven groups on silicon. Between channels, a change in the insulator's conduction edge over the channel's valence edge was 0.68 eV off (root mean square), where 0.5 was allowed and predicting no change gives 0.70. A change of insulator was 0.69 eV off for electrons, against 0.64, and 0.87 for holes, against 0.92. Without silica, both were about twice as far off as predicting no change. Against internal photoemission, the conduction edges of insulators other than silica lay 0.5 eV too low on silicon, on average, and 0.5 eV too high on germanium. Barriers for holes were 0.7 eV too high on average, and Al₂O₃'s and HfO₂'s on silicon 0.9 to 2.3 eV too high. Nine of the alloy channels weren't compared, SiGe among them. The channel's gap, which the barrier for electrons subtracts, is unchecked, as are the density, the permittivity and the bonds.", "properties": {}}, "caveats": ["The potential feels no long-range field, and it sets where the ions near the interface end up, and so the interface's dipole. Melting eight pairs again in r²SCAN moved their mean barriers by up to 0.7 eV, and the standard errors leave that out.", "A stack has a gap if r²SCAN gives it over 0.3 eV at its one k-point. The others are averaged in, and the mean is unsound if they are the majority.", "By our own rule, a cell is partly crystallised if its cations' strongest Bragg peak is over half a perfect crystal's. Glassy ones have 0.15 to 0.4 of it, and some lie between.", "The hybrid's gaps of these glasses can miss those of real films by about 2 eV either way. Silica's is 9.9 eV against a measured 8.9 (Afanas'ev and Stesmans, 2000)."], "against_photoemission": "This very pair wasn't compared. In the check's Al₂O₃ on Ge, the insulator's conduction edge over the channel's valence edge is 0.58 eV above one group's measured value, and the barrier for holes is 0.48 eV above what follows from that group's gap of the insulator. This design may miss by another amount.", "this_stack": {"electron_barrier_ev": 4.957, "hole_barrier_ev": 2.98, "r2scan_gap_at_one_k_point_ev": 0.065}, "mean_of_all_stacks": {"electron_barrier_ev": 4.314, "hole_barrier_ev": 3.623, "percent_with_a_gap": 60.0}, "partly_crystallised": false, "strongest_bragg_peak_of_the_cations": 0.24, "mean_atom_of_the_channel_faces": {"bonds_to_insulator_anions": 1.938, "bonds_to_insulator_cations": 0.062, "bonds_along_the_face": 0.25, "share_with_under_four_bonds": 0.0}, "largest_force_left_ev_angstrom": 0.782, "quench_ps": 13.8, "structure_from_learned_potential": {"lattice_angstrom": [[11.361, 0.0, 0.0], [0.0, 11.361, 0.0], [0.0, 0.0, 33.901]], "sites_fractional": [["Ge", 0.0658, 0.0582, 0.422], ["Ge", 0.2655, 0.2708, 0.4071], ["Ge", 0.0308, 0.5186, 0.4161], ["Ge", 0.2515, 0.7371, 0.4149], ["Ge", 0.4799, 0.9999, 0.4177], ["Ge", 0.7449, 0.231, 0.4247], ["Ge", 0.4379, 0.4359, 0.4205], ["Ge", 0.734, 0.7514, 0.4249], ["Ge", 0.1262, 0.3838, 0.3699], ["Ge", 0.383, 0.1323, 0.3711], ["Ge", 0.1314, 0.8849, 0.3798], ["Ge", 0.3873, 0.6152, 0.3775], ["Ge", 0.6204, 0.3674, 0.3828], ["Ge", 0.8932, 0.1332, 0.3813], ["Ge", 0.6279, 0.884, 0.3791], ["Ge", 0.8645, 0.6234, 0.3825], ["Ge", 0.9997, 0.2519, 0.334], ["Ge", 0.2519, 0.0003, 0.3346], ["Ge", 0.9959, 0.7536, 0.3394], ["Ge", 0.2567, 0.5081, 0.3328], ["Ge", 0.5097, 0.2556, 0.3336], ["Ge", 0.7588, 0.0069, 0.3382], ["Ge", 0.5073, 0.7523, 0.3367], ["Ge", 0.7459, 0.497, 0.3389], ["Ge", 0.125, 0.125, 0.2932], ["Ge", 0.375, 0.375, 0.2932], ["Ge", 0.125, 0.625, 0.2932], ["Ge", 0.375, 0.875, 0.2932], ["Ge", 0.625, 0.125, 0.2932], ["Ge", 0.875, 0.375, 0.2932], ["Ge", 0.625, 0.625, 0.2932], ["Ge", 0.875, 0.875, 0.2932], ["Ge", 0.0, 0.0, 0.2513], ["Ge", 0.25, 0.25, 0.2513], ["Ge", 0.0, 0.5, 0.2513], ["Ge", 0.25, 0.75, 0.2513], ["Ge", 0.5, 0.0, 0.2513], ["Ge", 0.75, 0.25, 0.2513], ["Ge", 0.5, 0.5, 0.2513], ["Ge", 0.75, 0.75, 0.2513], ["Ge", 0.125, 0.375, 0.2094], ["Ge", 0.375, 0.125, 0.2094], ["Ge", 0.125, 0.875, 0.2094], ["Ge", 0.375, 0.625, 0.2094], ["Ge", 0.625, 0.375, 0.2094], ["Ge", 0.875, 0.125, 0.2094], ["Ge", 0.625, 0.875, 0.2094], ["Ge", 0.875, 0.625, 0.2094], ["Ge", 0.0, 0.25, 0.1676], ["Ge", 0.25, 0.0, 0.1676], ["Ge", 0.0, 0.75, 0.1676], ["Ge", 0.25, 0.5, 0.1676], ["Ge", 0.5, 0.25, 0.1676], ["Ge", 0.75, 0.0, 0.1676], ["Ge", 0.5, 0.75, 0.1676], ["Ge", 0.75, 0.5, 0.1676], ["Ge", 0.125, 0.125, 0.1257], ["Ge", 0.375, 0.375, 0.1257], ["Ge", 0.125, 0.625, 0.1257], ["Ge", 0.375, 0.875, 0.1257], ["Ge", 0.625, 0.125, 0.1257], ["Ge", 0.875, 0.375, 0.1257], ["Ge", 0.625, 0.625, 0.1257], ["Ge", 0.875, 0.875, 0.1257], ["Ge", 0.0007, 0.0028, 0.0817], ["Ge", 0.2453, 0.2579, 0.0836], ["Ge", 0.0, 0.5056, 0.0834], ["Ge", 0.2496, 0.7575, 0.0833], ["Ge", 0.4968, 0.0035, 0.0838], ["Ge", 0.742, 0.2538, 0.0856], ["Ge", 0.4994, 0.4997, 0.0831], ["Ge", 0.7529, 0.752, 0.0811], ["Ge", 0.1162, 0.3764, 0.0404], ["Ge", 0.374, 0.1358, 0.0433], ["Ge", 0.136, 0.8848, 0.0373], ["Ge", 0.3722, 0.6272, 0.0446], ["Ge", 0.6283, 0.3809, 0.0397], ["Ge", 0.8479, 0.112, 0.0455], ["Ge", 0.6227, 0.8821, 0.0426], ["Ge", 0.8822, 0.6294, 0.0372], ["Ge", 0.9455, 0.2729, 0.0108], ["Ge", 0.2652, 0.0228, 0.9933], ["Ge", 0.0336, 0.7426, 0.9944], ["Ge", 0.2291, 0.5252, 0.0026], ["Ge", 0.5213, 0.2304, 0.9988], ["Ge", 0.6945, 0.9975, 0.9852], ["Ge", 0.5198, 0.7297, 0.005], ["Ge", 0.8082, 0.4474, 0.0049], ["O", 0.7825, 0.4236, 0.7419], ["Al", 0.0632, 0.1755, 0.9325], ["O", 0.2274, 0.7111, 0.7932], ["Si", 0.3373, 0.4792, 0.6513], ["Al", 0.7442, 0.7457, 0.8766], ["O", 0.2519, 0.4722, 0.6098], ["O", 0.0991, 0.9275, 0.7682], ["O", 0.7681, 0.8507, 0.6843], ["Al", 0.2762, 0.757, 0.7436], ["O", 0.5392, 0.7463, 0.6922], ["Al", 0.6992, 0.6116, 0.5482], ["O", 0.4347, 0.2708, 0.9526], ["Si", 0.7836, 0.5894, 0.6307], ["Al", 0.0702, 0.9692, 0.5134], ["Al", 0.932, 0.1152, 0.8638], ["O", 0.3706, 0.4195, 0.8945], ["O", 0.1462, 0.7181, 0.7215], ["O", 0.1545, 0.4124, 0.858], ["O", 0.8407, 0.9674, 0.9714], ["O", 0.2978, 0.7288, 0.465], ["Si", 0.9116, 0.9176, 0.932], ["Al", 0.4341, 0.0097, 0.7088], ["O", 0.6302, 0.3019, 0.6882], ["Si", 0.549, 0.6302, 0.6651], ["O", 0.4718, 0.8934, 0.8896], ["O", 0.2416, 0.1137, 0.767], ["O", 0.4869, 0.0231, 0.8281], ["Si", 0.7166, 0.2699, 0.5135], ["Al", 0.4844, 0.2939, 0.699], ["O", 0.9607, 0.4488, 0.9029], ["Si", 0.1923, 0.0043, 0.7432], ["Al", 0.7528, 0.8129, 0.7975], ["O", 0.9802, 0.4002, 0.5962], ["O", 0.9421, 0.8855, 0.5235], ["O", 0.6502, 0.3377, 0.8161], ["O", 0.3085, 0.9128, 0.7345], ["O", 0.4082, 0.1624, 0.7153], ["Si", 0.8324, 0.834, 0.5014], ["Si", 0.5228, 0.4375, 0.5121], ["Si", 0.5138, 0.8897, 0.8432], ["Si", 0.1457, 0.7044, 0.8336], ["O", 0.851, 0.8126, 0.4536], ["O", 0.9286, 0.6919, 0.7008], ["Si", 0.4219, 0.4178, 0.9372], ["O", 0.774, 0.7172, 0.5205], ["Si", 0.1032, 0.9654, 0.6581], ["O", 0.6466, 0.6342, 0.6303], ["O", 0.7914, 0.5366, 0.5833], ["Si", 0.1666, 0.1091, 0.5886], ["O", 0.9331, 0.4945, 0.5265], ["O", 0.7432, 0.3571, 0.8883], ["O", 0.7088, 0.1307, 0.5193], ["Al", 0.5622, 0.6362, 0.7457], ["O", 0.3554, 0.1402, 0.881], ["Si", 0.6931, 0.2624, 0.8555], ["O", 0.8798, 0.893, 0.792], ["Al", 0.6428, 0.849, 0.7124], ["O", 0.3873, 0.5023, 0.8187], ["O", 0.9637, 0.6563, 0.7725], ["Si", 0.3354, 0.9379, 0.6242], ["O", 0.2547, 0.6441, 0.8592], ["O", 0.5965, 0.5442, 0.7016], ["O", 0.4053, 0.3604, 0.6602], ["O", 0.6683, 0.7568, 0.7575], ["O", 0.2097, 0.8853, 0.5061], ["Al", 0.1182, 0.3615, 0.6163], ["O", 0.1971, 0.1086, 0.9528], ["O", 0.3523, 0.908, 0.4269], ["O", 0.793, 0.3272, 0.5491], ["O", 0.5459, 0.4814, 0.9402], ["O", 0.1346, 0.0276, 0.7002], ["O", 0.1755, 0.1686, 0.4342], ["O", 0.0105, 0.8271, 0.9515], ["Si", 0.1565, 0.4192, 0.7056], ["Al", 0.7317, 0.4456, 0.7876], ["O", 0.6153, 0.7283, 0.9114], ["Si", 0.4533, 0.1545, 0.8464], ["O", 0.6981, 0.906, 0.5007], ["O", 0.2117, 0.3347, 0.7381], ["O", 0.8496, 0.4865, 0.8181], ["Al", 0.6382, 0.0442, 0.4856], ["O", 0.0207, 0.021, 0.4678], ["Al", 0.7151, 0.4221, 0.6973], ["O", 0.1413, 0.3185, 0.9316], ["O", 0.4456, 0.3529, 0.7478], ["O", 0.8629, 0.7067, 0.6302], ["O", 0.4602, 0.4716, 0.4697], ["O", 0.7938, 0.1654, 0.8509], ["O", 0.2939, 0.0423, 0.5939], ["Si", 0.0601, 0.5192, 0.5067], ["O", 0.0777, 0.6598, 0.5029], ["O", 0.9516, 0.2081, 0.9651], ["O", 0.7622, 0.5901, 0.8966], ["O", 0.4174, 0.2511, 0.8125], ["O", 0.1348, 0.6302, 0.9793], ["O", 0.1088, 0.354, 0.6666], ["O", 0.255, 0.5145, 0.6881], ["Al", 0.2863, 0.487, 0.8588], ["O", 0.6577, 0.8509, 0.8405], ["O", 0.487, 0.0142, 0.4711], ["O", 0.7794, 0.3002, 0.47], ["O", 0.571, 0.2029, 0.87], ["Al", 0.4283, 0.7543, 0.5596], ["O", 0.4267, 0.4558, 0.5457], ["O", 0.8024, 0.4845, 0.66], ["O", 0.0472, 0.4573, 0.4629], ["O", 0.0556, 0.5034, 0.7248], ["O", 0.5659, 0.9672, 0.7278], ["Si", 0.8867, 0.7903, 0.6697], ["O", 0.6441, 0.6513, 0.9881], ["Si", 0.0744, 0.3629, 0.8921], ["O", 0.4024, 0.8376, 0.5994], ["O", 0.6673, 0.1006, 0.4373], ["O", 0.593, 0.5262, 0.7829], ["Al", 0.3466, 0.1434, 0.9307], ["O", 0.083, 0.0671, 0.6256], ["O", 0.6425, 0.5108, 0.5164], ["Al", 0.491, 0.3958, 0.7953], ["Al", 0.3728, 0.6581, 0.808], ["Al", 0.6516, 0.5917, 0.9393], ["Al", 0.3528, 0.8879, 0.4795], ["O", 0.0162, 0.2315, 0.8831], ["Al", 0.3238, 0.2396, 0.7537], ["Si", 0.9187, 0.608, 0.8146], ["O", 0.3316, 0.4709, 0.9696], ["O", 0.9861, 0.8862, 0.6607], ["Si", 0.883, 0.4277, 0.5648], ["O", 0.4282, 0.5899, 0.644], ["O", 0.4479, 0.7822, 0.8234], ["Si", 0.5348, 0.8402, 0.9275], ["O", 0.3946, 0.0288, 0.9636], ["O", 0.3013, 0.6652, 0.5475], ["O", 0.1307, 0.635, 0.4134], ["O", 0.0799, 0.8306, 0.837], ["O", 0.1789, 0.2486, 0.5901], ["O", 0.5762, 0.3041, 0.5105], ["Si", 0.0124, 0.9241, 0.806], ["O", 0.2133, 0.8847, 0.6436], ["O", 0.622, 0.9391, 0.9445], ["O", 0.8351, 0.8447, 0.9014], ["O", 0.106, 0.0695, 0.5479], ["O", 0.0372, 0.613, 0.841], ["O", 0.7784, 0.4785, 0.9538], ["O", 0.4098, 0.6725, 0.7553], ["O", 0.5753, 0.7038, 0.5525], ["O", 0.1682, 0.4652, 0.5309], ["O", 0.8156, 0.7035, 0.8303], ["Si", 0.0293, 0.6417, 0.7293], ["Al", 0.602, 0.7762, 0.5049], ["Si", 0.8215, 0.4613, 0.9058], ["O", 0.4541, 0.8303, 0.5132], ["Al", 0.2109, 0.7262, 0.5091], ["O", 0.4167, 0.9824, 0.6593], ["O", 0.4498, 0.7846, 0.9616], ["O", 0.6152, 0.7179, 0.4563], ["Al", 0.289, 0.5062, 0.559], ["O", 0.0089, 0.0469, 0.8282], ["O", 0.6472, 0.1482, 0.9843], ["O", 0.9718, 0.035, 0.9113]]}, "structure_after_r2scan": {"lattice_angstrom": [[11.361, 0.0, 0.0], [0.0, 11.361, 0.0], [0.0, 0.0, 33.901]], "sites_fractional": [["Ge", 0.0591, 0.049, 0.4227], ["Ge", 0.2573, 0.2619, 0.4075], ["Ge", 0.0251, 0.5141, 0.4162], ["Ge", 0.2471, 0.7301, 0.4158], ["Ge", 0.4698, 0.9855, 0.4174], ["Ge", 0.7334, 0.2191, 0.4257], ["Ge", 0.4281, 0.4243, 0.4214], ["Ge", 0.7226, 0.7406, 0.4246], ["Ge", 0.1221, 0.3799, 0.3704], ["Ge", 0.3784, 0.1254, 0.3721], ["Ge", 0.1269, 0.8785, 0.3789], ["Ge", 0.3847, 0.6089, 0.3781], ["Ge", 0.6149, 0.3627, 0.3832], ["Ge", 0.8865, 0.129, 0.3814], ["Ge", 0.6227, 0.8772, 0.3792], ["Ge", 0.8582, 0.6173, 0.3825], ["Ge", 0.9965, 0.2488, 0.3343], ["Ge", 0.2479, 0.9968, 0.3346], ["Ge", 0.9918, 0.7487, 0.3394], ["Ge", 0.2537, 0.5046, 0.3333], ["Ge", 0.5049, 0.2505, 0.334], ["Ge", 0.7538, 0.0024, 0.3382], ["Ge", 0.5024, 0.7476, 0.3369], ["Ge", 0.742, 0.492, 0.3384], ["Ge", 0.125, 0.125, 0.2932], ["Ge", 0.375, 0.375, 0.2932], ["Ge", 0.125, 0.625, 0.2932], ["Ge", 0.375, 0.875, 0.2932], ["Ge", 0.625, 0.125, 0.2932], ["Ge", 0.875, 0.375, 0.2932], ["Ge", 0.625, 0.625, 0.2932], ["Ge", 0.875, 0.875, 0.2932], ["Ge", 0.0, 0.0, 0.2513], ["Ge", 0.25, 0.25, 0.2513], ["Ge", 0.0, 0.5, 0.2513], ["Ge", 0.25, 0.75, 0.2513], ["Ge", 0.5, 0.0, 0.2513], ["Ge", 0.75, 0.25, 0.2513], ["Ge", 0.5, 0.5, 0.2513], ["Ge", 0.75, 0.75, 0.2513], ["Ge", 0.125, 0.375, 0.2094], ["Ge", 0.375, 0.125, 0.2094], ["Ge", 0.125, 0.875, 0.2094], ["Ge", 0.375, 0.625, 0.2094], ["Ge", 0.625, 0.375, 0.2094], ["Ge", 0.875, 0.125, 0.2094], ["Ge", 0.625, 0.875, 0.2094], ["Ge", 0.875, 0.625, 0.2094], ["Ge", 0.0, 0.25, 0.1676], ["Ge", 0.25, 0.0, 0.1676], ["Ge", 0.0, 0.75, 0.1676], ["Ge", 0.25, 0.5, 0.1676], ["Ge", 0.5, 0.25, 0.1676], ["Ge", 0.75, 0.0, 0.1676], ["Ge", 0.5, 0.75, 0.1676], ["Ge", 0.75, 0.5, 0.1676], ["Ge", 0.125, 0.125, 0.1257], ["Ge", 0.375, 0.375, 0.1257], ["Ge", 0.125, 0.625, 0.1257], ["Ge", 0.375, 0.875, 0.1257], ["Ge", 0.625, 0.125, 0.1257], ["Ge", 0.875, 0.375, 0.1257], ["Ge", 0.625, 0.625, 0.1257], ["Ge", 0.875, 0.875, 0.1257], ["Ge", 0.0039, 0.9946, 0.0809], ["Ge", 0.247, 0.2562, 0.0843], ["Ge", 0.9965, 0.5064, 0.0842], ["Ge", 0.2535, 0.7523, 0.0835], ["Ge", 0.4937, 0.0038, 0.0849], ["Ge", 0.7414, 0.2424, 0.0818], ["Ge", 0.504, 0.4944, 0.083], ["Ge", 0.7515, 0.7515, 0.0815], ["Ge", 0.1254, 0.3864, 0.0435], ["Ge", 0.369, 0.1316, 0.0436], ["Ge", 0.1345, 0.8741, 0.037], ["Ge", 0.3764, 0.6213, 0.0444], ["Ge", 0.6271, 0.3706, 0.0376], ["Ge", 0.9167, 0.1645, 0.0469], ["Ge", 0.6168, 0.8802, 0.0441], ["Ge", 0.8759, 0.6245, 0.0372], ["Ge", 0.9842, 0.3148, 0.9961], ["Ge", 0.2562, 0.0173, 0.9952], ["Ge", 0.028, 0.7302, 0.9967], ["Ge", 0.232, 0.5244, 0.0038], ["Ge", 0.5158, 0.2197, 0.9989], ["Ge", 0.6704, 0.9799, 0.9841], ["Ge", 0.5162, 0.7282, 0.007], ["Ge", 0.8038, 0.4461, 0.0026], ["O", 0.757, 0.3938, 0.7424], ["Al", 0.0291, 0.1293, 0.9402], ["O", 0.2053, 0.6807, 0.7956], ["Si", 0.3185, 0.4531, 0.6523], ["Al", 0.7166, 0.7259, 0.8766], ["O", 0.2353, 0.4482, 0.6107], ["O", 0.0777, 0.9026, 0.7718], ["O", 0.7492, 0.822, 0.6857], ["Al", 0.2526, 0.731, 0.7456], ["O", 0.5212, 0.7167, 0.6942], ["Al", 0.6885, 0.5939, 0.5477], ["O", 0.4237, 0.253, 0.9522], ["Si", 0.7641, 0.5629, 0.6309], ["Al", 0.0613, 0.9498, 0.5142], ["Al", 0.9127, 0.0935, 0.8672], ["O", 0.3693, 0.4003, 0.8942], ["O", 0.1228, 0.693, 0.7237], ["O", 0.1393, 0.3846, 0.875], ["O", 0.8173, 0.9407, 0.9742], ["O", 0.2905, 0.7123, 0.4657], ["Si", 0.8857, 0.8883, 0.935], ["Al", 0.414, 0.9808, 0.7117], ["O", 0.6077, 0.272, 0.6889], ["Si", 0.5306, 0.6027, 0.6657], ["O", 0.4451, 0.8745, 0.8896], ["O", 0.219, 0.0873, 0.7692], ["O", 0.4541, 0.9924, 0.8261], ["Si", 0.7052, 0.2527, 0.5141], ["Al", 0.4607, 0.2654, 0.7002], ["O", 0.9167, 0.4219, 0.8999], ["Si", 0.1706, 0.9773, 0.7457], ["Al", 0.7313, 0.7892, 0.7981], ["O", 0.9686, 0.3825, 0.5966], ["O", 0.9317, 0.8674, 0.523], ["O", 0.6236, 0.3124, 0.8161], ["O", 0.287, 0.8858, 0.7374], ["O", 0.3889, 0.1337, 0.7178], ["Si", 0.8209, 0.8179, 0.5009], ["Si", 0.5106, 0.4189, 0.5133], ["Si", 0.4867, 0.8622, 0.8432], ["Si", 0.1215, 0.6741, 0.8356], ["O", 0.841, 0.7991, 0.4531], ["O", 0.9076, 0.6588, 0.7009], ["Si", 0.4043, 0.4002, 0.939], ["O", 0.7612, 0.6994, 0.519], ["Si", 0.0848, 0.9358, 0.6601], ["O", 0.6276, 0.6085, 0.6308], ["O", 0.7777, 0.5166, 0.5831], ["Si", 0.1496, 0.0828, 0.5916], ["O", 0.9233, 0.4761, 0.5266], ["O", 0.6963, 0.3356, 0.8904], ["O", 0.7004, 0.1133, 0.5185], ["Al", 0.5396, 0.6119, 0.7451], ["O", 0.3315, 0.1196, 0.8803], ["Si", 0.6655, 0.2381, 0.8556], ["O", 0.8569, 0.8729, 0.7945], ["Al", 0.6238, 0.8223, 0.7137], ["O", 0.3572, 0.4732, 0.8196], ["O", 0.9364, 0.63, 0.773], ["Si", 0.3185, 0.9101, 0.6269], ["O", 0.2252, 0.6162, 0.8634], ["O", 0.5757, 0.5148, 0.7019], ["O", 0.3849, 0.3329, 0.661], ["O", 0.6487, 0.7291, 0.7585], ["O", 0.2012, 0.8685, 0.5065], ["Al", 0.103, 0.3385, 0.6178], ["O", 0.1815, 0.1023, 0.9533], ["O", 0.343, 0.8905, 0.4272], ["O", 0.7822, 0.3093, 0.5495], ["O", 0.518, 0.4762, 0.9483], ["O", 0.1132, 0.9976, 0.7025], ["O", 0.1683, 0.1581, 0.434], ["O", 0.9904, 0.8052, 0.9529], ["Si", 0.1392, 0.3932, 0.7073], ["Al", 0.7043, 0.4211, 0.7876], ["O", 0.591, 0.7159, 0.9127], ["Si", 0.4267, 0.1248, 0.8444], ["O", 0.6873, 0.8897, 0.5], ["O", 0.1948, 0.3079, 0.7398], ["O", 0.8193, 0.4631, 0.819], ["Al", 0.6275, 0.0281, 0.4854], ["O", 0.0171, 0.0052, 0.4681], ["Al", 0.6921, 0.3946, 0.6973], ["O", 0.0641, 0.3143, 0.9488], ["O", 0.4254, 0.3289, 0.7478], ["O", 0.8442, 0.6795, 0.6311], ["O", 0.4442, 0.4527, 0.4712], ["O", 0.7792, 0.1539, 0.8544], ["O", 0.2766, 0.016, 0.5973], ["Si", 0.0509, 0.5026, 0.5071], ["O", 0.0693, 0.643, 0.5036], ["O", 0.9455, 0.1571, 0.9847], ["O", 0.7224, 0.5694, 0.8942], ["O", 0.3915, 0.2221, 0.8108], ["O", 0.131, 0.6226, 0.9802], ["O", 0.0909, 0.3306, 0.6681], ["O", 0.2382, 0.4883, 0.6898], ["Al", 0.266, 0.4637, 0.8632], ["O", 0.6324, 0.8282, 0.8407], ["O", 0.4763, 0.9967, 0.4711], ["O", 0.7678, 0.2871, 0.4708], ["O", 0.5486, 0.1655, 0.8671], ["Al", 0.4189, 0.7358, 0.5605], ["O", 0.4156, 0.4363, 0.5474], ["O", 0.7784, 0.4545, 0.6592], ["O", 0.0401, 0.4467, 0.4622], ["O", 0.0386, 0.4761, 0.7277], ["O", 0.5459, 0.9376, 0.7309], ["Si", 0.8676, 0.761, 0.6709], ["O", 0.6383, 0.6498, 0.9883], ["Si", 0.0341, 0.3423, 0.9008], ["O", 0.3873, 0.8124, 0.6014], ["O", 0.6548, 0.0884, 0.4371], ["O", 0.5664, 0.5019, 0.7834], ["Al", 0.3344, 0.1238, 0.93], ["O", 0.0646, 0.0378, 0.6278], ["O", 0.6298, 0.494, 0.516], ["Al", 0.4654, 0.3721, 0.7953], ["Al", 0.3522, 0.6274, 0.8074], ["Al", 0.6268, 0.5822, 0.9412], ["Al", 0.3454, 0.8728, 0.4805], ["O", 0.0003, 0.2027, 0.8926], ["Al", 0.3056, 0.211, 0.7564], ["Si", 0.8927, 0.5825, 0.8151], ["O", 0.294, 0.4396, 0.9662], ["O", 0.9686, 0.8552, 0.6625], ["Si", 0.8722, 0.4096, 0.5649], ["O", 0.41, 0.5625, 0.6446], ["O", 0.425, 0.7486, 0.826], ["Si", 0.5117, 0.8288, 0.9279], ["O", 0.3783, 0.0111, 0.9627], ["O", 0.2928, 0.6455, 0.5478], ["O", 0.121, 0.634, 0.4127], ["O", 0.0539, 0.7994, 0.8391], ["O", 0.1631, 0.2222, 0.5935], ["O", 0.5647, 0.2861, 0.5109], ["Si", 0.9901, 0.8984, 0.8092], ["O", 0.1959, 0.8557, 0.6458], ["O", 0.6008, 0.9318, 0.9415], ["O", 0.811, 0.8193, 0.9031], ["O", 0.0919, 0.0465, 0.5502], ["O", 0.0137, 0.5793, 0.8406], ["O", 0.752, 0.4674, 0.9527], ["O", 0.3865, 0.6466, 0.7557], ["O", 0.5659, 0.6865, 0.553], ["O", 0.1588, 0.446, 0.5308], ["O", 0.7941, 0.6817, 0.8314], ["Si", 0.0075, 0.6139, 0.7306], ["Al", 0.592, 0.7593, 0.5051], ["Si", 0.7783, 0.4417, 0.9044], ["O", 0.4447, 0.8144, 0.5145], ["Al", 0.2027, 0.7088, 0.5098], ["O", 0.3995, 0.9531, 0.6623], ["O", 0.4351, 0.7761, 0.9645], ["O", 0.6026, 0.7063, 0.4553], ["Al", 0.2769, 0.4873, 0.5603], ["O", 0.9902, 0.019, 0.8336], ["O", 0.6394, 0.1343, 0.9842], ["O", 0.9443, 0.0105, 0.9157]]}, "definitions": "The barrier for holes is the channel's valence edge less the insulator's, and that for electrons is the insulator's conduction edge less the channel's. By our own rule, the glass's valence edge passes over one filled level for every 20 anions, which in oxides usually puts it 0.2 to 0.7 eV under the highest, and with nitrogen can put it further. Its conduction edge passes over up to as many empty levels that are spread over fewer than ten atoms.", "run_times": ["r²SCAN and HSE06 on the channel's crystal in our DFT code (8 atoms): 44 s on 16 vCPUs (Intel Xeon).", "melt, quench and vibrations of the glass with PET-MAD, 6 runs (121 atoms): 1,973 to 2,787 s each on 4 vCPUs (AMD EPYC).", "r²SCAN relaxation of the glass in our DFT code, 6 runs (121 atoms): 88 to 274 s each on 16 vCPUs (AMD EPYC).", "levels of the glass in our DFT code, once with HSE06 and twice with dielectric-dependent PBE0, 6 runs (121 atoms): 221 to 248 s each on 16 vCPUs (AMD EPYC).", "melt and quench of the insulator on the channel with PET-MAD, 10 runs (247 atoms): 1,041 to 1,520 s each on 16 vCPUs (AMD EPYC, Intel Xeon).", "r²SCAN relaxation of the stack in our DFT code, 10 runs (247 atoms): 175 to 383 s each on 16 vCPUs (AMD EPYC, Intel Xeon)."]}